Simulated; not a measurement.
{"formula": "TiOBr", "space_group": "Pmmn", "property": "relaxed structure and ground state", "method": {"name": "PBE", "program": "dft", "in_general": "The crystal is relaxed with density functional theory in a plane-wave PAW code, using PBE, a GGA functional, with spin. DFT starts from a learned potential's guess (PET-MAD or PET-OMat) where that lies near the starting structure, and from the starting structure too where the guess goes far. A few collinear magnetic orders are tried wherever a moment survives, and the relaxation keeps the starting symmetry unless such an order lowers it. All this is at 0 K, for perfectly ordered crystals, without zero-point energy, spin–orbit coupling, a Hubbard U or long-range dispersion forces."}, "structure": {"origin_choice": 2, "cell": {"a": 3.395, "b": 4.092, "c": 9.041}, "sites": [["Ti", "2a", 0.25, 0.25, 0.0654], ["O", "2b", 0.25, 0.75, 0.0572], ["Br", "2b", 0.25, 0.75, 0.7144]], "relaxed_in": "PBE", "starting_structure": "a measured one from the Crystallography Open Database", "before_relaxation": {"space_group": "Pmmn", "origin_choice": 2, "cell": {"a": 3.487, "b": 3.787, "c": 8.529}, "sites": [["Ti", "2a", 0.25, 0.25, 0.1108], ["O", "2b", 0.25, 0.75, 0.055], ["Br", "2b", 0.25, 0.75, 0.672]]}}, "values": {"volume_Å3_per_atom": 20.93, "density_g_per_cm3": 3.8, "formation_energy_eV_per_atom": -2.136, "band_gap_eV": 0.0, "magnetic_order": "none"}, "measured": ["Measured at an unlisted temperature: a = 3.487 Å, b = 3.787 Å and c = 8.529 Å (Zeitschrift für anorganische und allgemeine Chemie 387, 137, 1972; COD 1523160). The relaxed volume is 11.5% larger. In the measured cell, the relaxed fractional coordinates put the farthest atom 0.39 Å from its measured place. One Ti atom's 4 nearest O in the measured crystal lie at a mean of 2.10 Å, and in the relaxed one the same atoms lie at a mean of 2.04 Å. Either the calculation or the measurement may be at fault, since published coordinates are often much less sure than the cell."], "notes_on_the_results": {"notes": ["Relaxed TiOBr: space group Pmmn, 6 atoms in the primitive cell, 20.93 Å³ per atom, 3.80 g/cm³", "Neighbours: Ti has 4 O (2 at 2.03 and 2 at 2.05 Å) and 2 Br at 2.62 Å [TiO₄Br₂ octahedron, angles 81 to 114°]. O has 4 Ti (2 at 2.03 and 2 at 2.05 Å). Br has 2 Ti at 2.62 Å (81° apart). The shortest Ti–Ti distance is 2.91 Å.", "The strongest bonds, judged by their lengths, form layers, and the shortest contact between those is Br–Br at 4.70 Å.", "DFT ends in this structure both from the starting structure and from a learned potential's guess.", "Formation energy: −2.136 eV per atom, from hcp Ti (space group P6_3/mmc), O₂ molecules and solid Br₂ (space group Cmce).", "Magnetism: no moments.", "This is the lowest state found from seven collinear starts. With each relaxed and with the full k-points, this state lies 0.3 meV per Ti below parallel spins.", "Band gap (PBE): none, so it is a metal. The density of states at the Fermi level, averaged over about 0.1 eV, is 0.54 per eV per atom."]}, "run_times": {"this_calculation": ["PBE single point, 14 runs: from 4 s (6 atoms, 80 k-points, spin-polarised) to 11 s (6 atoms, 168 k-points, spin-polarised, light settings) on 4 vCPUs (AMD EPYC), summing to 79 s.", "PBE relaxation, 5 runs (6 atoms): from 8 s (120 k-points, 9 steps) to 14 s (288 k-points, 11 steps) on 4 vCPUs (AMD EPYC), summing to 56 s.", "PBE relaxation, 2 runs (6 atoms, 704 k-points): 17 s (12 steps) and 43 s (spin-polarised, 9 steps) on 16 vCPUs.", "PBE single point with band energies (6 atoms, 336 k-points, bands at 314 k-points): 7 s on 4 vCPUs (AMD EPYC).", "Together these used 25 vCPU-minutes."]}}